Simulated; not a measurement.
{"formula": "ZnGa2Te4", "space_group": "I-4", "property": "piezoelectric response", "method": {"name": "r²SCAN+rVV10, from the Berry phases and stresses of strained cells, the Born charges and the vibrations at Γ, at 0 K, with the response to a field in r²SCAN", "program": "dft", "known_error": "In our tests of r²SCAN on three crystals like wurtzite, d₃₃ was 2 to 20% from the measured one, and a soft crystal's coefficients, or those whose electrons' and atoms' parts largely cancel, can be much further off."}, "notes": ["The coefficients are the independent ones of one domain, in Voigt's notation, with x along a and y in the plane of a and b. e is for a held strain, and d for a free crystal.", "The values leave out spin–orbit coupling.", "The remaining notes are on the crystal's structure and ground state.", "The gap in r²SCAN+rVV10 is typically 20 to 30% too narrow, by our tests.", "With spin–orbit coupling a gap in r²SCAN+rVV10 is usually too narrow, so it needn't be nearer the real one than the gap without."], "caution": "Some of these results are doubtful; see the notes after them.", "values": {"largest_longitudinal_e_C_per_m2": 0.07, "largest_longitudinal_d_pC_per_N": 1.2, "largest_shear_d_pC_per_N": 2.6, "size_of_hydrostatic_d_pC_per_N": 0.0, "largest_longitudinal_g_mV_m_per_N": 11.8, "largest_thickness_coupling_k2_percent": 0.1, "largest_shear_thickness_coupling_k2_percent": 0.1, "largest_clamped_film_e31f_C_per_m2": 0.07, "largest_harvesting_figure_GPa": 0.0, "e_C_per_m2": {"e14": 0.04, "e15": 0.04, "e31": 0.03, "e36": 0.06}, "d_pC_per_N": {"d14": 1.4, "d15": 1.2, "d31": 0.8, "d36": 2.0}, "elastic_constants_GPa": {"C11": 56.3, "C12": 25.9, "C13": 28.6, "C33": 58.6, "C44": 31.5, "C66": 30.6, "C16": 0.2}}, "structure": {"cell": {"a": 5.971, "c": 11.811}, "sites": [["Zn", "2a", 0, 0, 0], ["Ga", "2b", 0, 0, 0.5], ["Ga", "2c", 0, 0.5, 0.25], ["Te", "8g", 0.2327, 0.2645, 0.6335]], "relaxed_in": "r²SCAN+rVV10", "starting_structure": "a calculated one from the Materials Project"}, "ground_state": {"method": "r²SCAN+rVV10", "program": "dft", "energy_above_hull_meV_per_atom": 0, "magnetic_order": "none"}, "notes_on_the_results": {"notes": ["The longitudinal e is largest in size along (x, y, z) = (0.72, 0.38, 0.58), at +0.07 C/m². Of that, −0.46 comes from the electrons with the atoms held, and +0.53 from the atoms' shifts.", "A plate's most nearly longitudinal thickness vibration has a coupling k² of up to 0.1%, with the plate's normal along (x, y, z) = (0.76, 0.35, 0.55). Along it, the static permittivity with the cell held is 11.6, and the stiffness against stretching is 76 GPa. A shear thickness vibration's k² is up to 0.1%, with the normal along (x, y, z) = (0.23, 0.68, 0.70). Its motion is along (x, y, z) = (0.96, −0.22, −0.18), with an e of 0.06 C/m² in size and a stiffness at zero field of 28.7 GPa. The static permittivity along that normal is 11.7.", "In a film that its substrate holds in the plane, the transverse coefficient e₃₁,f, which is the charge on its faces for a stretch in the plane, is up to 0.07 C/m² in size, with the film's normal along c. With that normal, e₃₁,f is −0.07 C/m² for a stretch along (x, y, z) = (−0.55, 0.83, 0.00), against +0.07 for one across that. Of the −0.07, +0.45 comes from the electrons with the atoms held, and −0.52 from the atoms' shifts, to which the vibration at 183 cm⁻¹ (44% Te, 29% Zn and 27% Ga, by kinetic energy) gives −0.42. The harvesting figure e₃₁,f²/ε is under 0.1 GPa.", "In size, the largest longitudinal d is 1.2 pC/N, along (x, y, z) = (0.74, 0.34, 0.58). The largest voltage coefficient g of a plate with electrodes on its faces, which is d over the free crystal's permittivity, both along its normal, is 11.8 mV m/N, along (x, y, z) = (0.75, 0.34, 0.57). The largest shear coefficient of any cut is 2.6 pC/N in size, with the field along c, and the shear in the plane normal to the field. The crystal isn't polar, so an equal pressure on all sides gives no polarisation.", "No total e here reaches 0.1 C/m², and two programs' values can differ by 0.02 C/m², so e and the figures that follow from it are rough."]}, "run_times": {"this_property": ["r²SCAN+rVV10 finite-difference Γ-point phonons with their ground state (7 atoms, 75 k-points): 44 s on 16 vCPUs (AMD EPYC).", "r²SCAN DFPT permittivity and Born charges with their ground state (7 atoms, 75 k-points, 7×7×7 k-mesh for the density and further k-points of its own for the field's response): 2.4 min on 4 vCPUs (Intel Xeon 6975P-C).", "r²SCAN+rVV10 single point with Berry-phase polarisation, 3 runs (7 atoms, 6×6×6 k-mesh): 64 to 89 s each on 4 vCPUs (AMD EPYC), summing to 3.9 min.", "r²SCAN+rVV10 single point with Berry-phase polarisation, 2 runs (7 atoms, 6×6×6 k-mesh): 38 to 41 s each on 16 vCPUs (AMD EPYC).", "Together these used 58 vCPU-minutes."]}}